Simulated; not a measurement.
{"formula": "Hf2ON2", "space_group": "P1", "property": "relaxed structure and formation energy", "method": {"name": "r²SCAN", "program": "dft", "known_error": "On compounds other than oxides and halides in our tests, it missed measured formation enthalpies by 0.06 eV per atom and volumes by 1.6% on average. Its competing phases and elements may have used any of our builds. Put on one zero, their energies agreed within 0.13 meV per atom in nine of ten, but about one magnetic run in fifty ended in another state."}, "notes": ["A learned potential took the relaxation's first steps, and DFT finished it. No distortion of lower symmetry was looked for, except any that an order of spins or orbitals brings, so the crystal may be unstable against one.", "The values with spin–orbit coupling rest on a further run, with no atom moved. All the others leave it out.", "The hull is built from a list of measured and predicted phases of these elements, in the same method. Most of those were relaxed by a learned potential and then loosely by DFT, which in a few left the potential's cell as it was.", "In our tests the cohesive energies of 22 transition metals missed by 0.4 eV per atom on average, and a compound carries its elements' errors in proportion.", "A label such as Hf1 counts that element's sites, in the structure's order.", "The formation energy is relative to hcp Hf, O₂ molecules and N₂ molecules.", "The gap in r²SCAN is typically 20 to 30% too narrow, by our tests."], "structure": {"cell": {"a": 8.7, "b": 8.702, "c": 8.703, "alpha": 109.52, "beta": 109.36, "gamma": 109.45}, "sites": [["Hf", "1a", 0, 0, 0], ["Hf", "1a", 0.0058, 0.5064, 0.5041], ["Hf", "1a", 0.0449, 0.2821, 0.8274], ["Hf", "1a", 0.2334, 0.2582, 0.548], ["Hf", "1a", 0.2487, 0.0335, 0.7781], ["Hf", "1a", 0.2544, 0.5417, 0.3023], ["Hf", "1a", 0.2888, 0.8242, 0.0372], ["Hf", "1a", 0.4664, 0.7825, 0.75], ["Hf", "1a", 0.5027, 0.0713, 0.5673], ["Hf", "1a", 0.5104, 0.5772, 0.0725], ["Hf", "1a", 0.548, 0.2901, 0.3308], ["Hf", "1a", 0.7249, 0.7592, 0.5415], ["Hf", "1a", 0.7411, 0.0271, 0.2806], ["Hf", "1a", 0.7587, 0.5492, 0.7838], ["Hf", "1a", 0.8023, 0.3247, 0.0518], ["Hf", "1a", 0.9779, 0.7901, 0.2601], ["O", "1a", 0.2495, 0.574, 0.0541], ["O", "1a", 0.2942, 0.0889, 0.0642], ["O", "1a", 0.4768, 0.4861, 0.2705], ["O", "1a", 0.5314, 0.0781, 0.835], ["O", "1a", 0.7075, 0.519, 0.0121], ["O", "1a", 0.7924, 0.2987, 0.7786], ["O", "1a", 0.9785, 0.274, 0.5646], ["O", "1a", 0.9993, 0.0576, 0.2611], ["N", "1a", 0.0199, 0.2672, 0.063], ["N", "1a", 0.0278, 0.5835, 0.2998], ["N", "1a", 0.0315, 0.7666, 0.0316], ["N", "1a", 0.2119, 0.771, 0.7583], ["N", "1a", 0.2237, 0.9921, 0.5167], ["N", "1a", 0.2646, 0.5023, 0.5278], ["N", "1a", 0.3023, 0.3138, 0.8255], ["N", "1a", 0.4875, 0.3141, 0.5552], ["N", "1a", 0.4949, 0.8102, 0.516], ["N", "1a", 0.5171, 0.0283, 0.322], ["N", "1a", 0.5284, 0.7952, 0.0162], ["N", "1a", 0.7245, 0.7801, 0.8078], ["N", "1a", 0.7455, 0.2608, 0.241], ["N", "1a", 0.769, 0.8071, 0.3315], ["N", "1a", 0.7986, 0.5495, 0.5601], ["N", "1a", 0.9865, 0.0056, 0.7465]], "relaxed_in": "r²SCAN", "before_relaxation": {"source": "a calculated one from the Materials Project", "space_group": "P1", "cell": {"a": 8.669, "b": 8.672, "c": 8.672, "alpha": 109.52, "beta": 109.36, "gamma": 109.44}, "sites": [["Hf", "1a", 0, 0, 0], ["Hf", "1a", 0.0057, 0.5064, 0.5039], ["Hf", "1a", 0.0449, 0.2825, 0.8277], ["Hf", "1a", 0.2327, 0.258, 0.5481], ["Hf", "1a", 0.2488, 0.0339, 0.7787], ["Hf", "1a", 0.2543, 0.5418, 0.3021], ["Hf", "1a", 0.289, 0.8246, 0.0375], ["Hf", "1a", 0.466, 0.7828, 0.7499], ["Hf", "1a", 0.5024, 0.0717, 0.5678], ["Hf", "1a", 0.5103, 0.5778, 0.073], ["Hf", "1a", 0.5479, 0.2903, 0.331], ["Hf", "1a", 0.7245, 0.7591, 0.5417], ["Hf", "1a", 0.7414, 0.0277, 0.2809], ["Hf", "1a", 0.7582, 0.5491, 0.7841], ["Hf", "1a", 0.8022, 0.3252, 0.0516], ["Hf", "1a", 0.9774, 0.7903, 0.26], ["O", "1a", 0.2497, 0.5743, 0.0543], ["O", "1a", 0.2941, 0.0888, 0.0645], ["O", "1a", 0.4772, 0.4867, 0.2711], ["O", "1a", 0.5313, 0.0786, 0.8351], ["O", "1a", 0.7076, 0.5197, 0.0128], ["O", "1a", 0.7925, 0.2992, 0.7792], ["O", "1a", 0.9789, 0.2741, 0.5649], ["O", "1a", 0.999, 0.0574, 0.261], ["N", "1a", 0.0201, 0.2675, 0.0631], ["N", "1a", 0.0278, 0.5838, 0.2996], ["N", "1a", 0.0312, 0.7666, 0.0314], ["N", "1a", 0.2118, 0.7712, 0.7583], ["N", "1a", 0.2233, 0.9924, 0.517], ["N", "1a", 0.2642, 0.5022, 0.5276], ["N", "1a", 0.3023, 0.314, 0.8262], ["N", "1a", 0.4871, 0.3141, 0.5554], ["N", "1a", 0.4945, 0.8105, 0.516], ["N", "1a", 0.5173, 0.0287, 0.3224], ["N", "1a", 0.5283, 0.7959, 0.0164], ["N", "1a", 0.724, 0.7801, 0.8075], ["N", "1a", 0.7455, 0.2614, 0.2413], ["N", "1a", 0.7687, 0.8077, 0.3318], ["N", "1a", 0.7985, 0.5494, 0.5604], ["N", "1a", 0.9864, 0.0056, 0.7468]]}}, "values": {"formation_energy_eV_per_atom": -2.469, "energy_above_hull_meV_per_atom": 0, "cohesive_energy_eV_per_atom": 7.5, "band_gap_eV": 2.38, "gap_is_direct": false, "least_direct_gap_eV": 2.51, "density_g_per_cm3": 10.49, "volume_Å3_per_atom": 12.69, "magnetic_order": "none", "formation_energy_with_spin_orbit_eV_per_atom": -2.465, "band_gap_with_spin_orbit_eV": 2.36, "least_direct_gap_with_spin_orbit_eV": 2.51, "dimensions_of_bonding": 3, "is_polar": true, "nearest_neighbours_Å": {"Hf–N": 2.06, "Hf–O": 2.11}, "neighbours": {"Hf1, Hf5, Hf7, Hf9 and Hf11": "4 N at 2.09 to 2.24 Å and 2 O at 2.15 to 2.24 Å", "Hf2, Hf8 and Hf12": "5 N at 2.11 to 2.26 Å and 1 O at 2.21 to 2.31 Å", "Hf3 and Hf10": "3 N at 2.08 to 2.18 Å and 3 O at 2.11 to 2.21 Å", "Hf4, Hf6, Hf13, Hf14 and Hf16": "4 N at 2.07 to 2.21 Å and 2 O at 2.19 to 2.31 Å", "Hf15": "3 N (1 at 2.06, 1 at 2.09 and 1 at 2.14 Å) and 3 O (1 at 2.17, 1 at 2.19 and 1 at 2.28 Å)", "O1, O2, O3, O4, O5, O6 and O8": "4 Hf at 2.11 to 2.31 Å", "O7": "4 Hf at 2.13 to 2.31 Å", "N1, N3, N4, N7, N8, N9, N11, N12, N13 and N14": "4 Hf at 2.06 to 2.26 Å", "N2, N5, N6, N10, N15 and N16": "4 Hf at 2.08 to 2.21 Å"}, "shortest_distances_of_other_pairs_Å": {"Hf–Hf": 3.19}, "lowest_mixture_of_other_formulas": [{"formula": "Hf3O3N2", "space_group": "Cmc2_1", "share_of_atoms": 0.533, "formation_energy_eV_per_atom": -2.988, "structure_is_from": "our own calculations"}, {"formula": "Hf3N4", "space_group": "Pnma", "share_of_atoms": 0.467, "formation_energy_eV_per_atom": -1.873, "structure_is_from": "the Materials Project"}], "energy_above_that_mixture_meV_per_atom": -1}, "notes_on_the_results": {"notes": ["Through its 1 to 3 O and 3 to 5 N, each Hf shares edges with 6 Hf, and corners with 6 Hf (Hf–N/O–Hf 121 to 129°).", "No moments survive from a start with parallel spins.", "The band gap is indirect, from a point near k = (−0.34, 0.4, 0.46) to Γ. The least direct gap lies at Γ. Here k is in the reciprocal axes of the conventional cell."]}, "run_times": {"relaxation_and_ground_state": ["The learned potential PET-MAD, first guess at the structure, which DFT may not use (40 atoms): 16 s on 4 vCPUs (AMD EPYC).", "r²SCAN single point, 3 runs (40 atoms): from 21 s (18 k-points) to 67 s (96 k-points) on 16 vCPUs (AMD EPYC), summing to 2.1 min.", "r²SCAN relaxation (40 atoms, 3×3×3 k-mesh, 6 steps): 42 s on 16 vCPUs (AMD EPYC).", "r²SCAN single point with band energies, 3 runs (40 atoms, 3×3×3 k-mesh): from 27 s (bands at 15 k-points) to 93 s (bands at 120 k-points) on 16 vCPUs (AMD EPYC), summing to 3.4 min.", "r²SCAN+SOC single point with band energies (40 atoms, 18 k-points, bands at 14 k-points): 2.3 min on 16 vCPUs (AMD EPYC).", "Together these used 2.3 vCPU-hours."]}}